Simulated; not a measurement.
{"fragment": "SiH3Cl", "formula": "SiH3Cl", "covered_by": "Co*, 24 in the cell, or 20.5 a nm²", "face": "CoSi(100)", "about": "Part of a network of reactions for the thermal atomic layer deposition of CoSi on itself. The slab was cut from the crystal at rev-vdW-DF2's lattice (a = 4.419 Å), and is 7.5 Å thick, with its lowest 50% of atoms held and Co and Si outermost. In rev-vdW-DF2 it had the lowest surface energy, by only 1 to 3%, of 29 endings of 6 low-index faces that aren't polar, each in its smallest cell, at chemical potentials midway between those of the film's equilibria with its two neighbouring solids. In rev-vdW-DF2's tests of this slab with Cl, CO and an adatom, a finer k-mesh than the energies' moved an energy of adsorption by up to 0.008 eV (0.5%), a wider cell (where the site was the same) by 0.005 eV (0.3%), and more held layers by 0.01 eV (0.7%), where the percentages are of those energies' mean size. The clean slab has no moment in rev-vdW-DF2, but r²SCAN+rVV10 has a magnetic state that is 20 meV an atom lower, which isn't used.", "method": "Plane-wave PAW DFT in our DFT code. rev-vdW-DF2 made the structures and vibrations, from starts that learned potentials proposed, and r²SCAN+rVV10, optB88-vdW and RPBE are single points on those structures. optB88-vdW is close kin to rev-vdW-DF2, so their agreement shows little. RPBE has no dispersion, so it binds large fragments too weakly, to the slab and to each other. A star marks what is adsorbed. Energies are electronic, with no zero-point energy unless they say so. PET-MAD ran with D3 dispersion. The slab is Co48Si48, with its lowest 48 atoms held, in a cell of 1.17 nm² by 27.5 Å, with a dipole correction. Its k-mesh is 2×2 shifted for structures and 3×3 for energies, which are extrapolated from a Gaussian smearing of 0.2 eV. Each energy had a search for lower electronic states. rev-vdW-DF2's also tested for a magnet, and the other methods have spin only where it found one. In a bond or a structure the slab's atoms are marked (s) and the layer's (l), and z is from the slab's highest atom under the layer alone. Atoms count as bonded within 1.22 times the sum of their covalent radii plus 0.1 Å, and hollows of different stacking aren't told apart. The layer serves as the surface. Its atoms stay near their places in the lowest arrangement found in which all touch the slab, and none of the slab's moves by over about 1.8 Å. Each energy is taken against that layer alone. Whatever the equation names is added to the whole layer. Whether such a layer would form, or last at a process's temperature, isn't tested here.", "the_layer_alone_in_rev-vdW-DF2": {"copies_by_their_bonds": {"Co to 1 Co and 1 Si": 12, "Co to 2 Co and 3 Si": 6, "Co to 3 Co and 2 Si": 6}, "contacts_of_bonding_length_between_copies": {"Co–Co": 72}}, "known_errors": ["Against 9 binding energies of H, O and small molecules on Ru, Rh and Ir, derived from measurements, the mean absolute error was 0.33 eV (29% of the mean size) in rev-vdW-DF2, 0.49 (43%) in r²SCAN+rVV10, 0.33 (29%) in optB88-vdW and 0.29 (25%) in RPBE. In rev-vdW-DF2, all of them were too strong. RPBE's error is mostly that of NH₃ and two alkanes, which it binds too weakly or not at all. In rev-vdW-DF2, 7 differences between them of over 0.2 eV (0.61 on average) were 25% off, and 100% had the right sign. So rev-vdW-DF2 missed our pass mark (0.2 eV and 25%, with differences under 50% off and 85% right in sign). Trends between faces are barely tested. No measured case had a halogen, a precursor or a large ligand, or was on Mo or a compound.", "That check is of clean faces. Among spectators only two values were checked, water's binding among O on Ru and CO's barrier to burning among O on Rh (with 0.44 of a layer, against the measured 0.5), and the mean absolute error was 0.18 eV (20% of the mean size) in rev-vdW-DF2, 0.33 (37%) in r²SCAN+rVV10, 0.18 (21%) in optB88-vdW and 0.27 (30%) in RPBE. These are too few for a pass.", "A lower arrangement may exist. A fragment that is no step's reactant has seldom had such a start.", "Of 161 random states and tops on covered faces, a search twice as long from another seed found one lower by over 0.1 eV for 29 (18%), by 1.12 eV at most, and only a higher one for 25. It found one for 1 of the 2 that had none.", "In 14 random cases with no spin in the narrower cells, VASP's r²SCAN+rVV10 gave the saddles' heights over their two ends within 0.008 eV of this program's on average (1.0% of their mean size), and 0.04 eV at worst."], "search": "The learned potential PET-MAD relaxed 40 starts. The starts brought the free molecule down onto the layer, so a lower form may lie behind a barrier. Another learned potential relaxed the lowest again, with more starts. DFT relaxed 4 of the proposed structures.", "outcome": "No minimum was found in which it and the layer both stay whole. In rev-vdW-DF2 the lowest of the starts that broke gave SiH* + Cl* + 2 H*.", "run_times": ["a search for a fragment's layers with the learned potential PET-MAD (124 atoms): 4,373 s on 16 vCPUs (AMD EPYC).", "anneals by molecular dynamics, and relaxations with a learned potential, and not DFT (120 atoms): 119 s on one shared H100.", "relaxations with a learned potential, and not DFT, 2 runs (120 to 125 atoms): 2 to 32 s each on one shared H100.", "rev-vdW-DF2 relaxation of a slab in our DFT code, 8 runs (120 to 125 atoms): 285 to 1,362 s each on 16 vCPUs (AMD EPYC, Intel Xeon).", "rev-vdW-DF2 single point on a slab in our DFT code, with a search for lower electronic states, 2 runs (120 atoms): 258 to 279 s each on 32 vCPUs (AMD EPYC).", "a search for a fragment's poses with the learned potential PET-MAD (125 atoms): 549 s on 16 vCPUs (AMD EPYC).", "r²SCAN+rVV10 single point on a slab in our DFT code, with a search for lower electronic states (120 atoms): 289 s on 16 vCPUs (AMD EPYC).", "rev-vdW-DF2 single point on a slab in our DFT code, with a search for lower electronic states, 2 runs (120 atoms): 103 to 682 s each on 16 vCPUs (AMD EPYC, Intel Xeon).", "optB88-vdW single point on a slab in our DFT code, with a search for lower electronic states (120 atoms): 281 s on 32 vCPUs (AMD EPYC).", "RPBE single point on a slab in our DFT code, with a search for lower electronic states (120 atoms): 314 s on 32 vCPUs (AMD EPYC)."]}